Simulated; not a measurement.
{"formula": "Ce2SbBr2", "space_group": "P-3m1", "property": "band gap", "method": {"name": "HSE06, without phonons or spin–orbit coupling", "program": "dft", "known_error": "In our tests HSE06 left no gap in two magnets that are measured to have one of about 1 eV or more."}, "notes": ["The calculation keeps the crystal's symmetry, so it could miss a gap that needs orbitals or charges to order, or atoms to pair.", "The remaining notes are on the crystal's structure and ground state.", "r²SCAN leaves the 4f electron of trivalent Ce at the Fermi level, which can make an insulator a metal. A partly filled 4f shell has several states in r²SCAN, and a calculation can end in one that is up to 0.1 eV per atom above the lowest.", "Without a U, r²SCAN+rVV10 can turn an insulating oxide or halide with moments into a metal.", "r²SCAN+rVV10 can give a metal moments that are too large, or that the real one lacks, and can choose the wrong order."], "caution": "Some of these results are doubtful; see the notes after them.", "values": {"band_gap_eV": 0.0}, "structure": {"cell": {"a": 4.445, "c": 9.948}, "sites": [["Ce", "2d", "1/3", "2/3", 0.1835], ["Sb", "1a", 0, 0, 0], ["Br", "2d", "1/3", "2/3", 0.6457]], "relaxed_in": "r²SCAN+rVV10", "starting_structure": "a calculated one from the Open Quantum Materials Database"}, "ground_state": {"method": "r²SCAN+rVV10", "program": "dft", "energy_above_hull_meV_per_atom": 6, "band_gap_eV": 0.0, "band_gap_with_spin_orbit_eV": 0.0, "magnetic_order": "antiferromagnetic", "kind_of_order_is_decided_in_this_method": false}, "notes_on_the_results": {"notes": ["HSE06's state is the lower of two that were found with the d or f orbitals filled differently, by 350 meV per atom.", "The remaining notes are on the crystal's structure and ground state.", "The magnetic order is undecided, since the states that were compared may fill their orbitals differently.", "Spin–orbit coupling takes the ground state's density of states at the Fermi level from 0.73 to 0.97 per eV per atom. So large a change may come from a sharp peak, and is then unreliable."]}, "run_times": {"this_property": ["HSE06 single point with band energies (10 atoms, 72 k-points, bands at 7 k-points, spin-polarised): 11 min on 16 vCPUs (Intel Xeon).", "HSE06 single point with band energies (10 atoms, 72 k-points, bands at 7 k-points, spin-polarised): 12 min on 32 vCPUs (Intel Xeon).", "PBEsol+U single point, 2 runs (10 atoms, 16 k-points, spin-polarised): 12 to 29 s each on 4 vCPUs (Intel Xeon).", "PBEsol+U search for the lowest filling of the orbitals (10 atoms, 16 k-points, spin-polarised, light settings): 1.8 min on 4 vCPUs (Intel Xeon).", "Together these used 9.5 vCPU-hours."]}}